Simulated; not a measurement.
{"formula": "La4O4Se3", "space_group": "Amm2", "property": "surface energy and band edges", "of": {"face": "(1 0 0)", "termination": "half a plane of LaOSe, with LaO at 2.06 Å beneath it as cut"}, "method": {"name": "r²SCAN on a slab, with HSE06 for the band edges that are marked so", "program": "dft", "known_error": "In our tests on ten faces, ionisation energies were on average 0.4 eV off in HSE06 and 0.8 in r²SCAN, and up to 1.1 and 1.7 too low (MgO), and seven faces' affinities 0.3 and 0.4 eV off on average, and up to 0.9 and 1.2; the surface energy is untested."}, "notes": ["The band edges are the crystal's own, and leave out the face's states in the gap.", "The cut leaves half of one plane on each side, and a face that ends in a whole plane can have very different values.", "The cut breaks 7.4 La–O (2.40 to 2.41 Å), 7.4 La–Se (3.34 Å) and 3.7 Se–Se (3.10 Å) bonds per nm², for the two new faces together.", "The slab is bare and stoichiometric. A learned potential (PET-OMat) chose its cut and starting positions, from which r²SCAN relaxed it, with its middle held. A reconstruction may have been missed.", "The remaining notes are on the crystal's structure and ground state.", "The gap in r²SCAN is typically 20 to 30% too narrow, by our tests."], "caution": "Some of these results are doubtful; see the notes after them.", "structure": {"cell": {"a": 8.57, "b": 4.107, "c": 13.242}, "sites": [["La", "2a", 0, 0, 0], ["La", "2b", 0.5, 0, 0.0174], ["La", "4c", 0.2368, 0, 0.6844], ["O", "2a", 0, 0, 0.5864], ["O", "2b", 0.5, 0, 0.6148], ["O", "4c", 0.2439, 0, 0.0892], ["Se", "2a", 0, 0, 0.3105], ["Se", "4c", 0.3549, 0, 0.3568]], "relaxed_in": "r²SCAN", "starting_structure": "a measured one from the Crystallography Open Database", "slab": {"atoms": 66, "thickness_A": 25.7, "surface_cell": {"a": 4.11, "b": 13.24, "gamma": 90.0}}}, "values": {"surface_energy_J_per_m2": 0.81, "ionisation_energy_eV": 4.69, "electron_affinity_eV": 2.87, "ionisation_energy_hse06_eV": 4.91, "electron_affinity_hse06_eV": 2.66, "gap_at_face_eV": 1.47, "filled_surface_states_above_valence_top_eV": 0.19, "empty_surface_states_below_conduction_bottom_eV": 0.17, "tensile_surface_stress_averaged_over_directions_N_per_m": 0.1, "outer_atoms_move_out_from_slab_middle_A": {"La": -0.38, "O": -0.33, "Se": -0.06}}, "ground_state": {"method": "r²SCAN", "program": "dft", "energy_above_hull_meV_per_atom": 0, "magnetic_order": "none"}, "notes_on_the_results": {"notes": ["The surface stress isn't converged with thickness: a thinner slab gives 0.4 N/m.", "Another cut of this face, which the learned potential puts about as low or lower, wasn't calculated to the end or failed a check."]}, "run_times": {"this_property": ["The learned potential PET-OMat, first guess at the structure, which DFT may not use (11 atoms): 9 s on 4 vCPUs (Intel Xeon).", "The learned potential PET-OMat, screening and relaxations of candidate slabs, 4 runs (at most 128 atoms): from 69 s (1 face) to 2.8 min (13 faces) on 16 vCPUs, summing to 6.6 min.", "r²SCAN single point, 19 runs: from 27 s (33 atoms, 15 k-points, cell with vacuum) to 17 min (110 atoms, 28 k-points, cell with vacuum) on 16 vCPUs (AMD EPYC), summing to 47 min.", "r²SCAN single point, 10 runs: from 14 s (11 atoms, 45 k-points) to 60 s (55 atoms, 2 k-points, cell with vacuum) on 4 vCPUs (AMD EPYC), summing to 5.5 min.", "r²SCAN relaxation in a fixed cell, 4 runs (cell with vacuum): from 50 s (44 atoms, 8 k-points, 6 steps) to 2.2 min (66 atoms, 8 k-points, 9 steps) on 16 vCPUs (AMD EPYC), summing to 6.1 min.", "r²SCAN single point with band energies, 2 runs (cell with vacuum): 3.3 min (66 atoms, 10 k-points, bands at 21 k-points) and 4.1 min (88 atoms, 6 k-points, bands at 14 k-points) on 16 vCPUs (AMD EPYC).", "r²SCAN single point with band energies, 2 runs (11 atoms, bands at 1 k-point): 13 s (48 k-points) and 13 s (45 k-points) on 4 vCPUs (AMD EPYC).", "HSE06 single point with band energies (11 atoms, 48 k-points, bands at 2 k-points): 33 s on 16 vCPUs (AMD EPYC).", "HSE06 single point, 2 runs (cell with vacuum): 22 min (44 atoms, 3 k-points) and 27 min (55 atoms, 2 k-points) on 16 vCPUs (AMD EPYC).", "Together these used 31 vCPU-hours.", "These runs were for 7 cuts of its faces together."]}}